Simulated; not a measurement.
{"formula": "CaZn2In", "space_group": "Pmma", "property": "Bader charges", "method": {"name": "r²SCAN, with Bader's analysis of the density", "program": "our DFT code", "known_error": "In our tests on over 100 crystals, our DFT code's and VASP's mean charges of an element differed by 0.01 e in the median, and by about 0.3 e at most, in perchlorates, where our DFT code's match a calculation with all the electrons."}, "notes": ["A Bader charge is not an oxidation state: in a salt it's usually smaller, and in an alloy it also counts how the atoms share the space.", "Our own script averages the atoms' charges, and gives any maximum of the density on a bond between two like atoms of a non-metal or metalloid to those atoms.", "Electrons between the atoms, as in an electride, count as an atom's unless the density has a maximum there."], "values": {"mean_charges_e": {"Ca": 1.33, "Zn": -0.31, "In": -0.7}, "mean_basin_volumes_Å3": {"Ca": 14.9, "Zn": 18.0, "In": 32.5}}, "structure": {"cell": {"a": 5.214, "b": 4.267, "c": 7.499}, "sites": [["Ca", "2e", 0.25, 0, 0.3093], ["Zn", "2b", 0, 0.5, 0], ["Zn", "2e", 0.25, 0, 0.9052], ["In", "2f", 0.25, 0.5, 0.6456]], "relaxed_in": "r²SCAN", "starting_structure": "a calculated one, made by putting other elements into a structure from the Materials Project or the Crystallography Open Database and relaxing it with the learned potential PET-OMat"}, "ground_state": {"method": "r²SCAN", "program": "our DFT code", "energy_above_hull_meV_per_atom": 33, "magnetic_order": "none"}, "run_times": {"this_property": ["Our DFT code, r²SCAN single point with Bader charges (8 atoms, 540 k-points): 23 s on 4 vCPUs (AMD EPYC)."]}}